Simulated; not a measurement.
{"formula": "Pt2Ag3Au4", "space_group": "C2/m", "property": "Bader charges", "method": {"name": "r²SCAN, with Bader's analysis of the density", "program": "our DFT code", "known_error": "In our tests on over 100 crystals, our DFT code's and VASP's mean charges of an element differed by 0.01 e in the median, and by about 0.3 e at most, in perchlorates, where our DFT code's match a calculation with all the electrons."}, "notes": ["Sites are numbered by element in the order of the structure's list, and are given only where an element's atoms differ by 0.05 e or more.", "A Bader charge is not an oxidation state: in a salt it's usually smaller, and in an alloy it also counts how the atoms share the space.", "Our own script averages the atoms' charges, and gives any maximum of the density on a bond between two like atoms of a non-metal or metalloid to those atoms.", "Electrons between the atoms, as in an electride, count as an atom's unless the density has a maximum there.", "The values leave out spin–orbit coupling."], "values": {"mean_charges_e": {"Pt": -0.21, "Ag": 0.28, "Au": -0.1}, "charges_of_unlike_sites_e": {"Au1": -0.07, "Au2": -0.13}, "mean_basin_volumes_Å3": {"Pt": 17.8, "Ag": 14.9, "Au": 17.8}}, "structure": {"cell": {"a": 12.268, "b": 4.139, "c": 6.297, "beta": 108.5}, "sites": [["Pt", "4i", 0.3311, 0, 0.9969], ["Ag", "2a", 0, 0, 0], ["Ag", "4i", 0.1118, 0, 0.6692], ["Au", "4i", 0.2241, 0, 0.3289], ["Au", "4i", 0.4467, 0, 0.6728]], "relaxed_in": "r²SCAN", "starting_structure": "a calculated one from the Alexandria database"}, "ground_state": {"method": "r²SCAN", "program": "our DFT code", "energy_above_hull_meV_per_atom": 30, "magnetic_order": "none"}, "run_times": {"this_property": ["Our DFT code, r²SCAN single point with Bader charges (9 atoms, 640 k-points): 17 s on 16 vCPUs (AMD EPYC)."]}}